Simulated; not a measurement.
{"formula": "C3H4ON2S", "space_group": "P-1", "property": "band gap under pressure", "method": {"name": "r²SCAN+rVV10, from cells of slightly less and more volume with the shape and atoms relaxed, at 0 K", "program": "dft", "known_error": "In our tests of r²SCAN on nine mostly stiff crystals without moments, the gap's dE/d ln V was on average 1.0 eV from the measured one and its dE/dP 7 meV per GPa, though a soft crystal's error per GPa can be many times that."}, "notes": ["Its molecules, chains or layers are only weakly bound to one another, so the modulus, and any slope per GPa, is rough.", "The remaining notes are on the crystal's structure and ground state.", "In a crystal of molecules, the gap in r²SCAN+rVV10 was typically 35 to 45% narrower than by G₀W₀ in our tests."], "caution": "Some of these results are doubtful; see the notes after them.", "structure": {"cell": {"a": 3.851, "b": 6.462, "c": 9.109, "alpha": 103.03, "beta": 98.09, "gamma": 93.44}, "sites": [["C", "2i", 0.1046, 0.0287, 0.2926], ["C", "2i", 0.0817, 0.3319, 0.7913], ["C", "2i", 0.276, 0.2071, 0.8933], ["H", "2i", -0.0645, 0.4503, 0.8566], ["H", "2i", 0.2447, 0.8779, 0.8806], ["H", "2i", 0.303, 0.8128, 0.4133], ["H", "2i", 0.2621, 0.4167, 0.7372], ["O", "2i", 0.4936, 0.7264, -0.0039], ["N", "2i", 0.1489, 0.8352, 0.3178], ["N", "2i", 0.1428, -0.0008, 0.8376], ["S", "2i", 0.3042, 0.2637, 0.3921]], "relaxed_in": "r²SCAN+rVV10", "starting_structure": "a measured one from the Crystallography Open Database"}, "values": {"gap_slope_with_pressure_meV_per_GPa": null, "gap_slope_with_log_volume_eV": null, "least_direct_gap_slope_with_log_volume_eV": 2.21, "hydrostatic_bulk_modulus_GPa": 12.3}, "ground_state": {"method": "r²SCAN+rVV10", "program": "dft", "energy_above_hull_meV_per_atom": 120, "band_gap_eV": 2.94, "magnetic_order": "none"}, "notes_on_the_results": {"notes": ["With 2% less and more volume (steps of 0.02 in ln V), and the shape and atoms relaxed, the pressure changes by +0.29 and −0.21 GPa, which is a bulk modulus of 12.3 GPa. Each 1% of volume changes a by 0.59%, b by 0.37% and c by 0.10%, and the angles too.", "The r²SCAN+rVV10 gap changes by −17 meV when squeezed and by +28 meV when stretched. Those make no single slope. The squeezed side alone gives a dE/d ln V of 0.86 eV and the stretched side 1.39, and neither counts as a result.", "The least direct gap changes by −41 meV when squeezed and by +48 meV when stretched, so its dE/d ln V is 2.21 eV and its dE/dP is −180.3 meV per GPa.", "The remaining notes are on the crystal's structure and ground state.", "Its volume ends 6% smaller than in the measured structure from which it began. The calculation leaves out thermal and zero-point expansion."]}, "run_times": {"this_property": ["r²SCAN+rVV10 relaxation in a fixed cell, 11 runs (22 atoms, 200 k-points): from 9 s (1 step) to 71 s (9 steps) on 16 vCPUs, summing to 4.9 min.", "r²SCAN+rVV10 single point with band energies, 3 runs (22 atoms, 48 k-points, bands at 81 k-points): 4 to 13 s each on 16 vCPUs, summing to 30 s.", "Together these used 87 vCPU-minutes."]}}